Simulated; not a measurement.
{"formula": "Ba3SiO5", "space_group": "P-43m", "property": "orbital make-up of the electronic states", "method": {"name": "r²SCAN, with Löwdin's projections of the states", "program": "our DFT code", "known_error": "In our tests on 61 crystals, our DFT code and VASP agreed within 0.05 eV on a centre and 1 point on a share nine times in ten, but another choice of orbitals often changes a share by 10 to 60% of itself, and typically moves a centre by 0.1 eV, or by 0.3 for an early metal's d and 0.7 for a metal's p."}, "notes": ["Our DFT code projects the states on free atoms' orbitals, made orthogonal by Löwdin's method, and our own script averages over energy, so counts and shares are approximate.", "A shell's centre is the mean energy of the middle 80% of its filled states, over all its element's atoms, and its marks are the means around their 10% and 90% points. Its count includes its share of the bonds, so a formally empty shell has one too.", "What a shell has below the lowest energy that is counted, as in the 2s bands of N, O and F, is left out, so its count can be short.", "Energies are from the valence-band top, and states are counted down to −12 eV, or −17 for Ba 5p. A shell may have gaps between its marks, so its centre is a mean and needn't be a level. Weight in a distant band can pull a mark far out, and the centre too.", "The shares of the highest filled and the lowest empty state are means over any states that are degenerate with them. Those within 0.3 eV can differ, since a flatter band nearby can outweigh that state.", "The empty d shell of Ba is projected on for the shares, and not for the counts.", "The d shell of Ba is wide enough to take in part of the neighbours' states, so its weight in the filled states can be too high.", "These states are calculated without spin–orbit coupling, which would split Ba 5p.", "The remaining notes are on the crystal's structure and ground state.", "The gap in r²SCAN is typically 20 to 30% too narrow, by our tests."], "caution": "Some of these results are doubtful; see the notes after them.", "values": {"filled_shells": {"Ba 5p": {"electrons_per_atom": 5.9, "centre_eV": -11.37, "lower_mark_eV": -11.8, "upper_mark_eV": -10.5}, "Si 3p": {"electrons_per_atom": 0.9, "centre_eV": -4.09, "lower_mark_eV": -4.8, "upper_mark_eV": -3.1}, "O 2p": {"electrons_per_atom": 5.3, "centre_eV": -2.24, "lower_mark_eV": -4.7, "upper_mark_eV": -0.6}}, "shares_within_0.3_eV_of_the_valence_band_top_percent": {"O 2p": 88, "Ba 5d": 5, "the rest": 7}, "shares_within_0.3_eV_of_the_conduction_band_bottom_percent": {"Ba 5d": 19, "O 2p": 3, "the rest": 78}, "shares_of_the_highest_filled_state_percent": {"O 2p": 93, "the rest": 7}, "shares_of_the_lowest_empty_state_percent": {"Ba 5d": 14, "the rest": 86}}, "structure": {"cell": {"a": 5.488}, "sites": [["Ba", "3c", 0, 0.5, 0.5], ["Si", "1a", 0, 0, 0], ["O", "1b", 0.5, 0.5, 0.5], ["O", "4e", 0.173, 0.173, 0.173]], "relaxed_in": "r²SCAN", "starting_structure": "a calculated one from the Open Quantum Materials Database"}, "ground_state": {"method": "r²SCAN", "program": "our DFT code", "energy_above_hull_meV_per_atom": 89, "magnetic_order": "none"}, "notes_on_the_results": {"notes": ["The highest energy at which Ba 5p holds most of the states is −10.89 eV, and the next band begins 4.80 eV above that.", "The rest of the states lies in shells that aren't named, such as most elements' outer s, or in no orbital, as between the atoms. At the conduction-band bottom it is so large that the named shells are a poor description. Most metals' empty p shells aren't projected on, so their neighbours' counts and shares take in part of that weight.", "The remaining notes are on the crystal's structure and ground state.", "The crystal lies 89 meV per atom above another structure of this formula, a measured one (COD 2106454) in space group I4/mcm."]}, "run_times": {"this_property": ["Our DFT code, r²SCAN single point with density of states, 2 runs (9 atoms, 5×5×5 k-mesh, 10×10×10 k-mesh for the density of states): 27 to 29 s each on 4 vCPUs (AMD EPYC).", "Of these, the runs added for the analysis of the shells (methods run: r²SCAN) used 1.8 vCPU-minutes.", "Of these, the runs added for the analysis of the band edges (methods run: r²SCAN) used 1.9 vCPU-minutes.", "A calculation may also rest on runs that weren't added for it."]}}